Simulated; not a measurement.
{"formula": "LaCeMo2O8", "space_group": "I-4", "property": "orbital make-up of the electronic states", "method": {"name": "r²SCAN+U (U = 1 eV on Ce and 2.7 eV on Mo), with Löwdin's projections of the states", "program": "dft", "known_error": "We haven't tested it with a U on an f shell, and without a U another choice of orbitals often changes a share by 10 to 60% of itself, and typically moves a centre by 0.1 eV, or by 0.3 for an early metal's d and 0.7 for a metal's p."}, "notes": ["The DFT code projects the states on free atoms' orbitals, made orthogonal by Löwdin's method, and our own script averages over energy, so counts and shares are approximate.", "A shell's centre is the mean energy of the middle 80% of its filled states, over all its element's atoms, and its marks are the means around their 10% and 90% points. Its count includes its share of the bonds, so a formally empty shell has one too.", "What a shell has below the lowest energy that is counted, as in the 2s bands of N, O and F, is left out, so its count can be short.", "Energies are from the valence-band top, and states are counted down to −12 eV. A shell may have gaps between its marks, so its centre is a mean and needn't be a level. Weight in a distant band can pull a mark far out, and the centre too.", "The U lowers the filled states of the shell that it acts on and raises the empty ones, so these figures depend on its size.", "The shares of the highest filled and the lowest empty state are means over any states that are degenerate with them. Those within 0.3 eV can differ, since a flatter band nearby can outweigh that state.", "The rest of the states lies in shells that aren't named, such as most elements' outer s, or in no orbital, as between the atoms. Most metals' empty p shells aren't projected on, so their neighbours' counts and shares take in part of that weight.", "The d shells of La and Ce are wide enough to take in part of the neighbours' states, so their weight in the filled states can be too high.", "The f shell of La is empty in the free atom, so its count is mixed in from other states, and its weight in the filled states depends much on the projection.", "These states are calculated without spin–orbit coupling, which would split Ce 4f.", "The remaining notes are on the crystal's structure and ground state.", "The gap in r²SCAN+U may be too narrow, but a U on Mo or W can also open a gap in a crystal that is really a metal.", "r²SCAN+U can choose the wrong magnetic order, or give one to a crystal that really has none."], "caution": "The crystal's structure or ground state is in some doubt; see the notes after the results.", "structure": {"cell": {"a": 5.392, "c": 11.606}, "sites": [["La", "2a", 0, 0, 0], ["Ce", "2c", 0, 0.5, 0.25], ["Mo", "2b", 0, 0, 0.5], ["Mo", "2d", 0, 0.5, 0.75], ["O", "8g", 0.1555, 0.2527, 0.4205], ["O", "8g", 0.1598, 0.7513, 0.8285]], "relaxed_in": "r²SCAN+U (U = 1 eV on Ce and 2.7 eV on Mo)", "starting_structure": "a calculated one from the Alexandria database"}, "values": {"filled_shells": {"La 5d": {"electrons_per_atom": 1.1, "centre_eV": -5.47, "lower_mark_eV": -6.8, "upper_mark_eV": -3.3}, "La 4f": {"electrons_per_atom": 0.2, "centre_eV": -4.47, "lower_mark_eV": -6.1, "upper_mark_eV": -2.1}, "Ce 5d": {"electrons_per_atom": 1.1, "centre_eV": -5.49, "lower_mark_eV": -6.8, "upper_mark_eV": -3.4}, "Ce 4f": {"electrons_per_atom": 1.2, "centre_eV": -0.32, "lower_mark_eV": -3.8, "upper_mark_eV": 0.0}, "Mo 4d": {"electrons_per_atom": 3.6, "centre_eV": -5.81, "lower_mark_eV": -7.0, "upper_mark_eV": -1.6}, "O 2p": {"electrons_per_atom": 4.8, "centre_eV": -4.8, "lower_mark_eV": -6.6, "upper_mark_eV": -3.3}}, "shares_within_0.3_eV_of_the_valence_band_top_percent": {"Ce 4f": 96, "Mo 4d": 2, "O 2p": 2}, "shares_within_0.3_eV_of_the_conduction_band_bottom_percent": {"Mo 4d": 58, "O 2p": 25, "Ce 5d": 5, "La 5d": 4, "Ce 4f": 3, "La 4f": 1, "the rest": 4}, "shares_of_the_highest_filled_state_percent": {"Ce 4f": 96, "O 2p": 3, "Mo 4d": 1}, "shares_of_the_lowest_empty_state_percent": {"Mo 4d": 60, "O 2p": 21, "Ce 5d": 10, "La 5d": 6, "Ce 4f": 1, "the rest": 3}, "other_spins_edge_below_the_valence_band_top_eV": 2.94, "other_spins_edge_above_the_conduction_band_bottom_eV": 0.48, "top_and_bottom_have_opposite_spins": false}, "ground_state": {"method": "r²SCAN+U", "program": "dft", "energy_above_hull_meV_per_atom": 45, "magnetic_order": "ferromagnetic"}, "notes_on_the_results": {"notes": ["The remaining notes are on the crystal's structure and ground state.", "The electrons with a U may settle in several states, and this is the lowest that a search found in this cell."]}, "run_times": {"this_property": ["r²SCAN+U single point with density of states (12 atoms, 6×6×6 k-mesh, 12×12×12 k-mesh for the density of states, spin-polarised): 90 s on 16 vCPUs (Intel Xeon)."]}}